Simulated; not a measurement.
{"formula": "Na2CaPuCl8", "space_group": "P2/m", "property": "band gap", "method": {"name": "HSE06, without phonons or spin–orbit coupling", "program": "dft", "known_error": "We have no test on such magnets, and in our tests on four magnetic dioxides of actinides HSE06 missed the measured gap by 0.3 eV on average."}, "notes": ["Spin–orbit coupling, which is left out, splits a partly filled f shell, and may change this gap markedly.", "Coordinates of k are in the reciprocal axes of the conventional cell.", "The remaining notes are on the crystal's structure and ground state.", "A partly filled 5f shell has several states in r²SCAN, and a calculation can end in one that is up to 0.1 eV per atom above the lowest, with another gap and another ranking of the magnetic orders.", "r²SCAN puts the filled 5f levels of plutonium too high and the empty ones too low, so the real gap may be much wider than r²SCAN's, as it was by 1.5 to 2 eV in our tests of three dioxides.", "r²SCAN+rVV10 can choose the wrong magnetic order, or give one to a crystal that really has none."], "caution": "The crystal's structure or ground state is in some doubt; see the notes after the results.", "structure": {"cell": {"a": 6.119, "b": 8.283, "c": 6.458, "beta": 91.86}, "sites": [["Na", "2i", 0, 0.2368, 0], ["Ca", "1g", 0.5, 0, 0.5], ["Pu", "1h", 0.5, 0.5, 0.5], ["Cl", "2m", 0.2376, 0, 0.1722], ["Cl", "2n", 0.2459, 0.5, 0.171], ["Cl", "4o", 0.2694, 0.265, 0.6529]], "relaxed_in": "r²SCAN+rVV10", "starting_structure": "a calculated one from the Alexandria database"}, "values": {"band_gap_eV": 1.99, "gap_type": "direct", "valence_top_at": "zone-boundary point k = (0.5, 0, 0)", "conduction_bottom_at": "zone-boundary point k = (0.5, 0, 0)", "least_direct_gap_eV": 1.99, "band_gap_with_spin_orbit_eV": null}, "ground_state": {"method": "r²SCAN+rVV10", "program": "dft", "energy_above_hull_meV_per_atom": 39, "band_gap_eV": 0.94, "band_gap_with_spin_orbit_eV": 0.99, "magnetic_order": "ferromagnetic", "kind_of_order_is_decided_in_this_method": false}, "notes_on_the_results": {"notes": ["Both edges belong to the majority spin.", "The conduction bands are as low at the zone-boundary point k = (0.5, 0.5, 0), to within 0.01 eV.", "HSE06 with spin–orbit coupling isn't set up here for magnets. The change that the coupling makes in r²SCAN+rVV10 would leave a gap of 2.04 eV, but what it does to this partly filled shell there needn't hold in HSE06.", "The remaining notes are on the crystal's structure and ground state.", "The ground state's moments on plutonium are the spins alone, without the orbital moments that spin–orbit coupling brings. The real moments on plutonium, and their order, may be quite different, or they may vanish.", "The magnetic order is undecided, since the lowest states are too close to rank with confidence.", "A run with spin–orbit coupling can settle in several states, so it was started both afresh and from the saved density of a run without the coupling. The start from the density gives the values with the coupling, since it ended 12 meV per Pu atom below the fresh start, which had a gap of 1.14 eV. These starts can't rule out a still lower state. Each run that read the density was on the DFT code, and its time includes a repeat of the run that saved it."]}, "run_times": {"this_property": ["HSE06 single point with band energies, 2 runs (12 atoms, 24 k-points, bands at 5 k-points, spin-polarised): 2.2 to 2.7 min each on 16 vCPUs (AMD EPYC).", "PBEsol+U single point, 2 runs (12 atoms, 8 k-points, spin-polarised): 17 to 24 s each on 4 vCPUs (Intel Xeon).", "PBEsol+U search for the lowest filling of the orbitals (12 atoms, 8 k-points, spin-polarised, light settings): 3.0 min on 4 vCPUs (Intel Xeon).", "Together these used 93 vCPU-minutes."]}}